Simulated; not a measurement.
{"series": "Core levels after a step on several surfaces: Mo(CO)₆ dissociates at its bond to CO", "what_changes": "the surface", "about": "These values are gathered from the members' own records, and the series may have further members that aren't given here. A pair of members is compared in the methods that have both. The methods disagree on it if two put it in opposite orders, each by more than any stated margin, and it's otherwise too close to tell if one is within that margin. Signs are counted likewise. A percentage is null where the mean size is within the margin. Agreement between methods doesn't show that they're right.", "quantities": [{"quantity": "Mo 3d5/2 binding energy from the Fermi level, in eV", "methods_and_checks": ["Plane-wave PAW DFT in VASP 6.6.1, as the difference of total energies with and without a core hole, corrected on a surface for the hole's periodic images. Each functional takes the same structure, which r²SCAN+rVV10 in our DFT code relaxed, mostly from a learned potential's proposal. Each element's binding energies are tied to one measured line, so the functionals' agreement on their size shows little, and it's their changes between members that test them. The runs have a frozen core, and on our test molecules r²SCAN's 2p shifts of Al, Si, P and S were on average 6 to 7% larger than all-electron PySCF's, by up to 0.6 eV, and some metals' were off by as large a share or more. A small shift whose initial- and final-state parts nearly cancel can be off by a larger one. A member with unlike atoms of an element gives the sort that its note names. Unless the quantity names an element, that atom can be of another element from one member to the next, as the one that binds comes first. Outside metals each face has its own zero, its vacuum level, so a change of binding energy between faces includes that of their potentials, and spectra wouldn't show it as it stands. Members can differ in their site and coverage, and their own records have the known errors."], "members": [{"member": "bare Al(111)", "note": "", "r²SCAN": 228.43, "RPBE": 228.4, "PBEsol": 228.35}, {"member": "bare Co(0001)", "note": "", "r²SCAN": 227.66, "RPBE": 227.67, "PBEsol": 227.62}, {"member": "bare Cu(111)", "note": "", "r²SCAN": 227.96, "RPBE": 227.97, "PBEsol": 227.9}, {"member": "bare Mo(110)", "note": "", "r²SCAN": 227.79, "RPBE": 227.8, "PBEsol": 227.76}, {"member": "bare Pt(111)", "note": "", "r²SCAN": 227.68, "RPBE": 227.68, "PBEsol": 227.63}, {"member": "bare Ta(110)", "note": "", "r²SCAN": 227.88, "RPBE": 227.85, "PBEsol": 227.81}, {"member": "bare W(110)", "note": "", "r²SCAN": 227.62, "RPBE": 227.65, "PBEsol": 227.62}], "agreement": {"margin": 0.1, "all methods": {"on_each_member's_sign": {"agree": 7, "disagree": 0}, "on_each_pair's_order": {"agree": 16, "disagree": 0, "too_close_to_tell": 5}}, "RPBE against r²SCAN": {"on_each_member's_sign": {"agree": 7, "disagree": 0}, "on_each_pair's_order": {"agree": 16, "disagree": 0, "too_close_to_tell": 5}, "mean_difference": 0.0, "mean_absolute_difference_as_percent_of_the_mean_size": 0.0, "mean_absolute_difference_in_changes_between_members_as_percent_of_their_mean_size": 8.4}, "PBEsol against r²SCAN": {"on_each_member's_sign": {"agree": 7, "disagree": 0}, "on_each_pair's_order": {"agree": 16, "disagree": 0, "too_close_to_tell": 5}, "mean_difference": -0.0471, "mean_absolute_difference_as_percent_of_the_mean_size": 0.0, "mean_absolute_difference_in_changes_between_members_as_percent_of_their_mean_size": 10.5}}}, {"quantity": "C 1s binding energy from the Fermi level, in eV", "methods_and_checks": ["Plane-wave PAW DFT in VASP 6.6.1, as the difference of total energies with and without a core hole, corrected on a surface for the hole's periodic images. Each functional takes the same structure, which r²SCAN+rVV10 in our DFT code relaxed, mostly from a learned potential's proposal. Each element's binding energies are tied to one measured line, so the functionals' agreement on their size shows little, and it's their changes between members that test them. The runs have a frozen core, and on our test molecules r²SCAN's 2p shifts of Al, Si, P and S were on average 6 to 7% larger than all-electron PySCF's, by up to 0.6 eV, and some metals' were off by as large a share or more. A small shift whose initial- and final-state parts nearly cancel can be off by a larger one. A member with unlike atoms of an element gives the sort that its note names. Unless the quantity names an element, that atom can be of another element from one member to the next, as the one that binds comes first. Outside metals each face has its own zero, its vacuum level, so a change of binding energy between faces includes that of their potentials, and spectra wouldn't show it as it stands. Members can differ in their site and coverage, and their own records have the known errors."], "members": [{"member": "bare Al(111)", "note": "1s of C in CO, bonded to O, and to Al of the surface; its sort is unchecked against measurements", "r²SCAN": 285.85, "RPBE": 285.63, "PBEsol": 285.85}, {"member": "bare Co(0001)", "note": "1s of C in CO, bonded to O, and to 3 Co of the surface; its sort is unchecked against measurements", "r²SCAN": 285.24, "RPBE": 285.13, "PBEsol": 285.33}, {"member": "bare Cu(111)", "note": "1s of C in CO, bonded to O, and to 3 Cu of the surface; its sort is unchecked against measurements", "r²SCAN": 285.61, "RPBE": 285.51, "PBEsol": 285.75}, {"member": "bare Mo(110)", "note": "", "r²SCAN": 284.57, "RPBE": 284.61, "PBEsol": 284.83}, {"member": "bare Pt(111)", "note": "1s of C in CO, bonded to O, and to 3 Pt of the surface; its own record has a doubt; its sort is unchecked against measurements", "r²SCAN": 285.72, "RPBE": 285.67, "PBEsol": 285.85}, {"member": "bare Ta(110)", "note": "1s of C in CO, bonded to O, and to 4 Ta of the surface; its sort is unchecked against measurements", "r²SCAN": 284.06, "RPBE": 284.13, "PBEsol": 284.37}, {"member": "bare W(110)", "note": "", "r²SCAN": 284.37, "RPBE": 284.45, "PBEsol": 284.67}], "agreement": {"margin": 0.1, "all methods": {"on_each_member's_sign": {"agree": 7, "disagree": 0}, "on_each_pair's_order": {"agree": 18, "disagree": 0, "too_close_to_tell": 3}}, "RPBE against r²SCAN": {"on_each_member's_sign": {"agree": 7, "disagree": 0}, "on_each_pair's_order": {"agree": 20, "disagree": 0, "too_close_to_tell": 1}, "mean_difference": -0.0414, "mean_absolute_difference_as_percent_of_the_mean_size": 0.0, "mean_absolute_difference_in_changes_between_members_as_percent_of_their_mean_size": 15.4}, "PBEsol against r²SCAN": {"on_each_member's_sign": {"agree": 7, "disagree": 0}, "on_each_pair's_order": {"agree": 18, "disagree": 0, "too_close_to_tell": 3}, "mean_difference": 0.176, "mean_absolute_difference_as_percent_of_the_mean_size": 0.1, "mean_absolute_difference_in_changes_between_members_as_percent_of_their_mean_size": 16.2}}}, {"quantity": "O 1s binding energy from the Fermi level, in eV", "methods_and_checks": ["Plane-wave PAW DFT in VASP 6.6.1, as the difference of total energies with and without a core hole, corrected on a surface for the hole's periodic images. Each functional takes the same structure, which r²SCAN+rVV10 in our DFT code relaxed, mostly from a learned potential's proposal. Each element's binding energies are tied to one measured line, so the functionals' agreement on their size shows little, and it's their changes between members that test them. The runs have a frozen core, and on our test molecules r²SCAN's 2p shifts of Al, Si, P and S were on average 6 to 7% larger than all-electron PySCF's, by up to 0.6 eV, and some metals' were off by as large a share or more. A small shift whose initial- and final-state parts nearly cancel can be off by a larger one. A member with unlike atoms of an element gives the sort that its note names. Unless the quantity names an element, that atom can be of another element from one member to the next, as the one that binds comes first. Outside metals each face has its own zero, its vacuum level, so a change of binding energy between faces includes that of their potentials, and spectra wouldn't show it as it stands. Members can differ in their site and coverage, and their own records have the known errors."], "members": [{"member": "bare Al(111)", "note": "1s of O in CO, bonded to C; its sort is unchecked against measurements", "r²SCAN": 532.68, "RPBE": 532.58, "PBEsol": 532.66}, {"member": "bare Co(0001)", "note": "", "r²SCAN": 530.94, "RPBE": 530.93, "PBEsol": 531.05}, {"member": "bare Cu(111)", "note": "1s of O in CO, bonded to C; its sort is unchecked against measurements", "r²SCAN": 531.34, "RPBE": 531.32, "PBEsol": 531.42}, {"member": "bare Mo(110)", "note": "", "r²SCAN": 531.76, "RPBE": 531.77, "PBEsol": 531.97}, {"member": "bare Pt(111)", "note": "1s of O in CO, bonded to C; its own record has a doubt; its sort is unchecked against measurements", "r²SCAN": 530.31, "RPBE": 530.36, "PBEsol": 530.44}, {"member": "bare Ta(110)", "note": "", "r²SCAN": 532.09, "RPBE": 532.11, "PBEsol": 532.3}, {"member": "bare W(110)", "note": "", "r²SCAN": 531.39, "RPBE": 531.46, "PBEsol": 531.64}], "agreement": {"margin": 0.1, "all methods": {"on_each_member's_sign": {"agree": 7, "disagree": 0}, "on_each_pair's_order": {"agree": 20, "disagree": 0, "too_close_to_tell": 1}}, "RPBE against r²SCAN": {"on_each_member's_sign": {"agree": 7, "disagree": 0}, "on_each_pair's_order": {"agree": 20, "disagree": 0, "too_close_to_tell": 1}, "mean_difference": 0.00286, "mean_absolute_difference_as_percent_of_the_mean_size": 0.0, "mean_absolute_difference_in_changes_between_members_as_percent_of_their_mean_size": 6.9}, "PBEsol against r²SCAN": {"on_each_member's_sign": {"agree": 7, "disagree": 0}, "on_each_pair's_order": {"agree": 20, "disagree": 0, "too_close_to_tell": 1}, "mean_difference": 0.139, "mean_absolute_difference_as_percent_of_the_mean_size": 0.0, "mean_absolute_difference_in_changes_between_members_as_percent_of_their_mean_size": 11.9}}}, {"quantity": "shift from the substrate's own line, of a surface atom that the species has changed, in eV", "methods_and_checks": ["Plane-wave PAW DFT in VASP 6.6.1, as the difference of total energies with and without a core hole, corrected on a surface for the hole's periodic images. Each functional takes the same structure, which r²SCAN+rVV10 in our DFT code relaxed, mostly from a learned potential's proposal. Each element's binding energies are tied to one measured line, so the functionals' agreement on their size shows little, and it's their changes between members that test them. The runs have a frozen core, and on our test molecules r²SCAN's 2p shifts of Al, Si, P and S were on average 6 to 7% larger than all-electron PySCF's, by up to 0.6 eV, and some metals' were off by as large a share or more. A small shift whose initial- and final-state parts nearly cancel can be off by a larger one. A member with unlike atoms of an element gives the sort that its note names. Unless the quantity names an element, that atom can be of another element from one member to the next, as the one that binds comes first. Outside metals each face has its own zero, its vacuum level, so a change of binding energy between faces includes that of their potentials, and spectra wouldn't show it as it stands. Members can differ in their site and coverage, and their own records have the known errors."], "members": [{"member": "bare Al(111)", "note": "2p3/2 of surface Al bonded to 9 Al, and to C of the species; its sort is unchecked against measurements", "r²SCAN": 0.28, "RPBE": 0.29, "PBEsol": 0.27}, {"member": "bare Co(0001)", "note": "2p3/2 of surface Co bonded to 9 Co, and to C and Mo of the species; its own record has a doubt; its sort is unchecked against measurements", "r²SCAN": -0.07, "RPBE": -0.12, "PBEsol": -0.12}, {"member": "bare Cu(111)", "note": "2p3/2 of surface Cu bonded to 9 Cu, and to C of the species; the mean of 2 at -0.15 and 3 at 0.20 in r²SCAN; its sort is unchecked against measurements", "r²SCAN": 0.06, "RPBE": 0.05, "PBEsol": 0.05}, {"member": "bare Mo(110)", "note": "3d5/2 of surface Mo bonded to 10 Mo, and to C and O of the species; its sort is unchecked against measurements", "r²SCAN": -0.08, "RPBE": -0.1, "PBEsol": -0.1}, {"member": "bare Pt(111)", "note": "4f7/2 of surface Pt bonded to 9 Pt, and to C of the species; its own record has a doubt; its sort is unchecked against measurements", "r²SCAN": 0.12, "RPBE": 0.08, "PBEsol": 0.07}, {"member": "bare Ta(110)", "note": "4f7/2 of surface Ta bonded to 10 Ta, and to 2 C and O of the species; its sort is unchecked against measurements", "r²SCAN": 0.58, "RPBE": 0.52, "PBEsol": 0.49}, {"member": "bare W(110)", "note": "4f7/2 of surface W bonded to 10 W, and to O and C of the species; its sort is unchecked against measurements", "r²SCAN": 0.05, "RPBE": 0.04, "PBEsol": 0.05}], "agreement": {"margin": 0.1, "all methods": {"on_each_member's_sign": {"agree": 2, "disagree": 0, "too_close_to_tell": 5}, "on_each_pair's_order": {"agree": 17, "disagree": 0, "too_close_to_tell": 4}}, "RPBE against r²SCAN": {"on_each_member's_sign": {"agree": 2, "disagree": 0, "too_close_to_tell": 5}, "on_each_pair's_order": {"agree": 17, "disagree": 0, "too_close_to_tell": 4}, "mean_difference": -0.0257, "mean_absolute_difference_as_percent_of_the_mean_size": 16.1, "mean_absolute_difference_in_changes_between_members_as_percent_of_their_mean_size": 11.6}, "PBEsol against r²SCAN": {"on_each_member's_sign": {"agree": 2, "disagree": 0, "too_close_to_tell": 5}, "on_each_pair's_order": {"agree": 17, "disagree": 0, "too_close_to_tell": 4}, "mean_difference": -0.0329, "mean_absolute_difference_as_percent_of_the_mean_size": 18.5, "mean_absolute_difference_in_changes_between_members_as_percent_of_their_mean_size": 14.2}}}]}